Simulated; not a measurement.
{"formula": "La2Co2Cl", "space_group": "P-6m2", "property": "plasma frequency and Fermi velocity", "method": {"name": "r²SCAN", "program": "The DFT code and BoltzTraP2 26.3.1", "known_error": "In our tests on 28 metals, its plasma frequencies missed the measured ones by 13% in the median and were mostly too high, most of all in the magnets Fe and FeSn, at 1.7 and 2.6 times the measured."}, "notes": ["BoltzTraP2 interpolated the bands from 336 irreducible k-points. The sums over the Fermi surface are at 300 K, without spin–orbit coupling. The plasma frequency is Drude's, unscreened. All electrons are taken to have one mean free path λ, which isn't calculated. Correlations that make electrons heavier are left out.", "These are the figures of the magnetic order that is given, and can change much with that order.", "The remaining notes are on the crystal's structure and ground state.", "r²SCAN can give a metal moments that are too large, or that the real one lacks, and can choose the wrong order."], "caution": "The crystal's structure or ground state is in some doubt; see the notes after the results.", "values": {"plasma_frequency_eV": 2.13, "rms_fermi_velocity_1e5_m_per_s": 2.81, "resistivity_times_mean_free_path_1e-16_ohm_m2": 33.7, "lowest_plasma_frequency_eV": 1.11, "highest_plasma_frequency_eV": 2.49, "resistivity_times_mean_free_path_along_best_axis_1e-16_ohm_m2": 26.0, "resistivity_times_mean_free_path_along_worst_axis_1e-16_ohm_m2": 82.4, "spin_polarisation_of_current_percent": -18}, "structure": {"cell": {"a": 4.04, "c": 8.414}, "sites": [["La", "2g", 0, 0, 0.2301], ["Co", "1c", "1/3", "2/3", 0], ["Co", "1e", "2/3", "1/3", 0], ["Cl", "1d", "1/3", "2/3", 0.5]], "relaxed_in": "r²SCAN", "starting_structure": "a calculated one, made by putting other elements into a structure from the Materials Project or the Crystallography Open Database and relaxing it with the learned potential PET-OMat"}, "ground_state": {"method": "r²SCAN", "program": "dft", "energy_above_hull_meV_per_atom": 0, "magnetic_order": "ferromagnetic", "kind_of_order_is_decided_in_this_method": false}, "notes_on_the_results": {"notes": ["The plasma frequency is 2.49 eV in the ab plane and 1.11 along c, with a root mean square of 2.13.", "The resistivity times λ is 26.0 × 10⁻¹⁶ Ω m² in the ab plane and 82.4 along c, with a harmonic mean of 33.7.", "The mean plasma frequency is 1.36 eV for the majority spin and 1.64 eV for the minority spin, which add in squares. In these sums the two spins have 0.15 and 0.38 states per eV and atom, with root-mean-square velocities of 3.40 and 2.54 × 10⁵ m/s. With one relaxation time, the current's spin polarisation is 18%, in favour of the minority spin.", "The remaining notes are on the crystal's structure and ground state.", "The magnetic order is undecided, since the lowest states are too close to rank with confidence."]}, "run_times": {"this_property": ["r²SCAN single point with band energies (5 atoms, 864 k-points, bands at 76 k-points, spin-polarised): 71 s on 4 vCPUs (Intel Xeon).", "r²SCAN single point with band energies, 4 runs (5 atoms, 864 k-points, spin-polarised): from 10 s (bands at 336 k-points) to 30 s (bands at 320 k-points) on 16 vCPUs, summing to 80 s.", "BoltzTraP2, band interpolation and Boltzmann transport, 3 runs (5 atoms): from 6 s (7 bands, 76 irreducible k-points) to 8 s (8 bands, 336 irreducible k-points) on 4 vCPUs (AMD EPYC), summing to 22 s.", "Together these used 28 vCPU-minutes."]}}